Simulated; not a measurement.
{"formula": "Ti4Cr2Ge3C3", "space_group": "C2/c", "property": "magnetic ground state among collinear orders", "method": {"name": "r²SCAN", "program": "dft", "known_error": "On metals of V to Ni other than oxides and halides in our tests, it told rightly whether a magnet has a net moment or is an antiferromagnet in 82 of 96, made strong magnets' net moments 14% too large on average, and gave moments to 13 of 22 that have no magnetic order. Its competing phases and elements may have used any of our builds. Put on one zero, their energies agreed within 0.13 meV per atom in nine of ten, but about one magnetic run in fifty ended in another state."}, "notes": ["The moments are spins alone, and a site's is that within a sphere whose radius is about 0.4 of its atom's shortest bond.", "A label such as Ti1 counts that element's sites, in the structure's order.", "r²SCAN puts the magnetic metals Cr, Fe and Co too low in energy beside many of their compounds, so one that has been made can seem unstable, most of all where that element is among its competing phases.", "Plain r²SCAN's moments in the antiferromagnetic metals that we tested were about right where the measured ones are large, but 1 to 2 μB too high where those are about 2 μB or less. Plain r²SCAN also gives moments, small or large, to many metals that have no magnetic order."], "caution": "Some of these results are doubtful; see the notes after them.", "structure": {"cell": {"a": 9.184, "b": 5.302, "c": 12.854, "beta": 103.81}, "sites": [["Ti", "8f", 0.1141, 0.0827, 0.0919], ["Ti", "8f", 0.219, 0.0834, 0.4082], ["Cr", "8f", 0.0551, 0.4165, 0.9147], ["Ge", "4e", 0, 0.8931, 0.25], ["Ge", "8f", 0.1546, 0.4287, 0.2499], ["C", "4c", 0.25, 0.25, 0], ["C", "8f", 0.083, 0.2508, 0.5]], "relaxed_in": "r²SCAN", "starting_structure": "a calculated one from the Open Quantum Materials Database"}, "values": {"magnetic_order": "antiferromagnetic", "kind_of_order_is_decided_in_this_method": true, "net_moment_μB_per_formula_unit": 0.0, "site_moments_μB": {"Ti1": [0.06, -0.06], "Ti2": [0.06, -0.06], "Cr": [1.72, -1.72], "Ge1": [0.06, -0.06], "Ge2": [0.05, -0.05]}, "list_of_orders": [{"order": "the ground state's order (spins opposed in all of the Cr–Cr pairs at 2.83 Å and all at 4.21 Å)", "energy_meV_per_magnetic_atom": -22}, {"order": "spins opposed in all of the Cr–Cr pairs at 2.83 Å and half at 4.21 Å", "energy_meV_per_magnetic_atom": -18.6}, {"order": "spins opposed in none of the Cr–Cr pairs at 2.83 Å and all at 4.21 Å", "energy_meV_per_magnetic_atom": -16.4}, {"order": "spins opposed in none of the Cr–Cr pairs at 2.83 Å and half at 4.21 Å", "energy_meV_per_magnetic_atom": -6.0}, {"order": "parallel spins", "energy_meV_per_magnetic_atom": 0}]}, "ground_state": {"method": "r²SCAN", "program": "dft", "energy_above_hull_meV_per_atom": 52}, "notes_on_the_results": {"notes": ["By their coarse meshes of k-points, the list's energies can be several meV off.", "Spins are opposed in all of the Cr–Cr pairs at 2.77 Å. The spins form (001) layers 2.1 to 4.1 Å apart, two up and two down.", "This is the lowest state found from 17 collinear starts. The list's distances and energies, per Cr, are from rougher runs with fewer k-points, on the structure relaxed from parallel spins. With the two compared states relaxed and with the full k-points, this state lies 39 meV per Cr below parallel spins. The list leaves out further states, from −5.5 up."]}}